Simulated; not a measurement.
{"formula": "Ni5Pt4Au", "space_group": "P4/mmm", "property": "relaxed structure and formation energy", "method": {"name": "r²SCAN", "program": "dft", "known_error": "On magnetic metals in our tests, it missed measured formation enthalpies by 0.08 eV per atom and volumes by 2% on average. Its competing phases and elements may have used any of our builds. Put on one zero, their energies agreed within 0.13 meV per atom in nine of ten, but about one magnetic run in fifty ended in another state."}, "notes": ["A learned potential took the relaxation's first steps, and DFT finished it. No distortion of lower symmetry was looked for, except any that an order of spins or orbitals brings, so the crystal may be unstable against one.", "The values with spin–orbit coupling rest on a further run, with no atom moved and the spins started along c. All the others leave it out.", "The hull is built from a list of measured and predicted phases of these elements, in the same method. Most of those were relaxed by a learned potential and then loosely by DFT, which in a few left the potential's cell as it was.", "In our tests the cohesive energies of 22 transition metals missed by 0.4 eV per atom on average, and a compound carries its elements' errors in proportion.", "The states at the Fermi level are averaged over about 0.1 eV.", "A label such as Ni1 counts that element's sites, in the structure's order.", "The formation energy is relative to ferromagnetic fcc Ni, fcc Pt and fcc Au.", "Our list of phases has no other structure of this formula, so none was compared.", "r²SCAN can give a metal moments that are too large, or that the real one lacks, and can choose the wrong order."], "caution": "Some of these results are doubtful; see the notes after them.", "values": {"formation_energy_eV_per_atom": -0.078, "energy_above_hull_meV_per_atom": 32, "cohesive_energy_eV_per_atom": 5.02, "band_gap_eV": 0.0, "states_at_fermi_level_per_eV_per_atom": 1.02, "unenhanced_sommerfeld_coefficient_mJ_per_K2_per_mol_of_atoms": 2.41, "density_g_per_cm3": 15.87, "volume_Å3_per_atom": 13.3, "magnetic_order": "ferromagnetic", "kind_of_order_is_decided_in_this_method": false, "net_moment_μB_per_formula_unit": 5.82, "formation_energy_with_spin_orbit_eV_per_atom": -0.077, "band_gap_with_spin_orbit_eV": 0.0, "states_at_fermi_level_with_spin_orbit_per_eV_per_atom": 1.04, "dimensions_of_bonding": 3, "is_polar": false, "nearest_neighbours_Å": {"Ni–Pt": 2.6, "Ni–Au": 2.7}, "neighbours": {"Ni1": "8 Pt at 2.62 Å and 4 Ni at 2.72 Å [cuboctahedron]", "Ni2": "8 Pt at 2.62 Å and 4 Ni at 2.72 Å [cuboctahedron]", "Ni3": "4 Pt at 2.60 Å, 4 Au at 2.70 Å and 4 Ni at 2.72 Å [cuboctahedron]", "Pt1": "8 Ni at 2.62 Å and 4 Pt at 2.72 Å [cuboctahedron]", "Pt2": "8 Ni (4 at 2.60 and 4 at 2.62 Å) and 4 Pt at 2.72 Å [cuboctahedron]", "Au": "8 Ni at 2.70 Å and 4 Au at 2.72 Å [cuboctahedron]"}, "shortest_distances_of_other_pairs_Å": {"Pt–Au": 3.64}, "lowest_mixture_of_other_formulas": [{"formula": "NiPt", "space_group": "P4/mmm", "share_of_atoms": 0.7, "formation_energy_eV_per_atom": -0.132, "structure_is_from": "the Materials Project"}, {"formula": "Ni3Pt", "space_group": "Pm-3m", "share_of_atoms": 0.2, "formation_energy_eV_per_atom": -0.09, "structure_is_from": "the Materials Project"}, {"formula": "Au", "share_of_atoms": 0.1}], "energy_above_that_mixture_meV_per_atom": 32}, "structure": {"cell": {"a": 2.724, "c": 17.915}, "sites": [["Ni", "1a", 0, 0, 0], ["Ni", "2g", 0, 0, 0.1982], ["Ni", "2g", 0, 0, 0.3945], ["Pt", "2h", 0.5, 0.5, 0.099], ["Pt", "2h", 0.5, 0.5, 0.297], ["Au", "1d", 0.5, 0.5, 0.5]], "relaxed_in": "r²SCAN", "before_relaxation": {"source": "a calculated one from the Alexandria database", "space_group": "P4/mmm", "cell": {"a": 2.728, "c": 18.35}, "sites": [["Ni", "1a", 0, 0, 0], ["Ni", "2g", 0, 0, 0.198], ["Ni", "2g", 0, 0, 0.3942], ["Pt", "2h", 0.5, 0.5, 0.099], ["Pt", "2h", 0.5, 0.5, 0.2968], ["Au", "1d", 0.5, 0.5, 0.5]]}}, "notes_on_the_results": {"notes": ["The magnetic order is undecided, since the lowest states are too close to rank with confidence."]}, "run_times": {"relaxation_and_ground_state": ["The learned potential PET-OMat, first guess at the structure, which DFT may not use (10 atoms): 12 s on 4 vCPUs (AMD EPYC).", "r²SCAN single point, 20 runs (10 atoms): from 12 s (392 k-points, light settings) to 52 s (676 k-points, spin-polarised) on 4 vCPUs (AMD EPYC), summing to 7.8 min.", "r²SCAN single point, 30 runs (20 atoms, spin-polarised): from 13 s (196 k-points, light settings) to 51 s (200 k-points, light settings) on 16 vCPUs (AMD EPYC), summing to 15 min.", "r²SCAN relaxation, 2 runs (10 atoms, spin-polarised): 14 s (288 k-points, 6 steps) and 25 s (676 k-points, 4 steps) on 16 vCPUs (AMD EPYC).", "r²SCAN single point with band energies (10 atoms, 676 k-points, bands at 198 k-points, spin-polarised): 28 s on 16 vCPUs (AMD EPYC).", "r²SCAN single point with density of states (10 atoms, 162 k-points, 1,296-point k-mesh for the density of states, spin-polarised): 20 s on 16 vCPUs (AMD EPYC).", "r²SCAN+SOC single point with density of states (10 atoms, 162 k-points, 1,296-point k-mesh for the density of states): 38 s on 16 vCPUs (AMD EPYC).", "Together these used 5.1 vCPU-hours."]}}